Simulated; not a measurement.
{"material": "amorphous Sb₄₂Se₅₈", "family": "selector and phase-change alloys", "design": {"base": "Se", "second": "Sb", "second_percent": 42, "third": null, "third_percent": 0, "fourth": null, "fourth_percent": 0}, "nominal_atomic_percent": {"Sb": 42.0, "Se": 58.0}, "method": "A learned potential (a NEP) cooled 6 melts of about 100 atoms (starting temperature 1200 K) at 0.7 to 2.1 K/ps, under 0.3 GPa, and another, PET-MAD, annealed them. r²SCAN+rVV10 then relaxed each glass's atoms and volume at 0 K. The melts were cooled under a load, which was chosen to bring six trial glasses near their measured densities. So fast a quench leaves more disorder than a real glass has, and the composition may really crystallise or unmix. VASP then calculated the cells in r²SCAN+rVV10 at one k-point, without spin. A cell counts as relaxed if no force is over 0.15 eV/Å. A learned potential proposes how the ions follow a strain or a field, and directions in which it slides are pinned. That can leave one cell's modulus a fifth too high. The moduli are Voigt's averages, an upper bound. Neighbours are counted within 0.4 Å of the sum of their covalent radii but not across four-membered rings, and their means are over the atoms. The mean bond length averages each kind of bond's median. The formation energy is from the elements' crystals and molecules, whose runs had their own cutoff and k-meshes, with no correction. The electrons' responses are plain r²SCAN's. The spectrum is of independent electrons on a finer mesh, with the empty bands raised by HSE06's shift. Tauc's line is fitted where α is 100,000 to 400,000 per cm. The index is at 1550 nm, from that spectrum alone. The index leaves out the defects' absorption, below the Tauc gap or under 0.25 eV in r²SCAN. A nearly gapless cell's index can be a fifth from the others'.", "check_against_measurements": {"summary": "Against measurements on chalcogenide films and glasses, this method's mean error, and its root-mean-square error in a change, were: density 3% low and 4% (32 cases, and 1 with no value); Young's modulus 14% low and 20% (32 cases); index 7% high and 11% (18 cases); dielectric constant κ 4% high and 24% (8 cases, and 2 with no value); Tauc gap 22% low and 29% (27 cases). Over amorphous materials of all sorts, they were 1% high and 2% for 50 bond lengths, and 1% high and 13% for 53 coordination numbers. Between like materials the Tauc gap did no better than predicting no change. There were too few cases to judge dielectric constant κ. No formation energy or thermal conductivity was compared.", "properties": {"density": {"bar": "met", "least_change_taken_as_resolved": "10%"}, "Young's modulus": {"bar": "missed, with an error in a change of 20%, against a bar of 13% and 44% for predicting no change", "least_change_taken_as_resolved": "22%"}, "refractive index": {"bar": "missed, with an error in a change of 11%, against a bar of 3.5% and 22% for predicting no change", "least_change_taken_as_resolved": "13%"}, "mean bond length": {"bar": "missed, with an error in a change of 2.7% among films, against a bar of 2% and 22% for predicting no change", "least_change_taken_as_resolved": "4%"}, "mean coordination number": {"bar": "missed, with an error in a change of 13% (15% among films), against a bar of 10% and 69% for predicting no change", "least_change_taken_as_resolved": "17%"}}, "failed": {"Tauc gap, between like materials": "an error in a change of 29%, against a bar of 9% and 24% for predicting no change"}}, "remarks": ["Tauc's line is fitted to the cells' mean r²SCAN spectrum of independent electrons, raised by that much, where α is 100,000 to 400,000 cm⁻¹."], "caution": "Some of these results are doubtful; see the notes after them.", "density_g_per_cm3": {"mean": 5.234, "standard_error": 0.022, "cells": 5}, "youngs_modulus_gpa": {"mean": 19.65, "standard_error": 0.694, "cells": 5}, "refractive_index": {"mean": 3.423, "standard_error": 0.043, "cells": 4}, "static_dielectric_constant": {"mean": 28.912, "standard_error": 2.087, "cells": 4}, "tauc_gap_ev": {"mean": 1.296, "standard_error": 0.056, "cells": 4}, "mean_coordination": {"mean": 2.576, "standard_error": 0.022, "cells": 5}, "mean_bond_length_angstrom": {"mean": 2.655, "standard_error": 0.006, "cells": 5}, "formation_energy_ev_per_atom": {"mean": -0.179, "standard_error": 0.004, "cells": 5}, "reuss_lower_bound_on_youngs_modulus_gpa": 17.103, "neighbours": {"Sb": {"Sb": {"number": 0.219, "median_distance_angstrom": 2.966}, "Se": {"number": 2.957, "median_distance_angstrom": 2.643}}, "Se": {"Sb": {"number": 2.141, "median_distance_angstrom": 2.643}}}, "spectrum": {"note": "Near and below the gap it includes the defect states that so fast a quench leaves.", "photon_energy_ev": [0.3, 0.8, 1.3, 1.8, 2.3, 2.8, 3.3, 3.8, 4.3], "epsilon_2": [0.0, 0.207, 1.14, 3.906, 9.31, 13.466, 15.077, 14.649, 13.218]}, "notes_on_the_results": {"remarks": ["3 of the 6 melts showed Bragg peaks at first, and ended amorphous only when cooled again, faster.", "1 of the 6 melts ended with crystallites or stacked layers, and is left out.", "HSE06's highest filled and lowest empty levels at Γ, which may be a defect's, lie 1.27, 0.95, 0.79, 1.43 eV apart in the cells. It puts the six levels on each side of the gap 0.36 eV further apart, on average, than r²SCAN does.", "The cells' own indices are 3.370, 3.495, 3.330, 3.496, and those cells' mean density is 5.248 g/cm³."]}, "run_times": ["melt and quench on a learned NEP in LAMMPS, and an anneal on PET-MAD-S 1.6, 6 runs (100 atoms): 662 to 913 s each on 4 vCPUs (Intel Xeon).", "r²SCAN+rVV10 relaxation in VASP, 5 runs (100 atoms): 986 to 2,058 s each on 16 vCPUs (AMD EPYC, Intel Xeon).", "r²SCAN response to a field in VASP, 4 runs (100 atoms): 1,346 to 2,521 s each on 16 vCPUs (AMD EPYC, Intel Xeon).", "r²SCAN+rVV10 force constants in VASP, 4 runs (100 atoms): 414 to 685 s each on 16 vCPUs (AMD EPYC, Intel Xeon).", "r²SCAN+rVV10 elastic constants in VASP, 5 runs (100 atoms): 738 to 997 s each on 16 vCPUs (AMD EPYC, Intel Xeon).", "HSE06 levels in VASP, 4 runs (100 atoms): 168 to 626 s each on 16 vCPUs (AMD EPYC, Intel Xeon).", "r²SCAN optical spectrum in VASP, 4 runs (100 atoms): 338 to 1,038 s each on 16 vCPUs (AMD EPYC, Intel Xeon)."]}